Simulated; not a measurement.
{"material": "amorphous Si₀.₆Pr₀.₄O₁.₈ on GaN", "family": "amorphous insulators on GaN and silicon carbide", "design": {"channel": "GaN", "host": "Si", "guest": "Pr", "share": 0.4, "nitrogen": 0}, "what": "one cell of amorphous Si₀.₆Pr₀.₄O₁.₈", "formula": "Pr16O72Si24", "method": "Quenched from the melt with the learned potential PET-MAD, which also gave the vibrations, and relaxed with its cell in r²SCAN (our DFT code). The gap with vibrations is from one snapshot, so its difference from the gap at rest is noisy. A gap is at Γ. It passes over one filled level for every 20 anions, and up to as many empty ones that are spread over fewer than ten atoms. The optical permittivity is from r²SCAN in VASP.", "check_against_measurements": {"summary": "Barriers for holes were compared with 18 photoemission values from three groups, mostly of simple oxides on GaN. A change of insulator within one group's values was 0.63 eV off, against 1.03 eV for predicting no change, but among the metal oxides alone it was hardly better than predicting no change. Barriers for electrons failed the same check (1.6 eV off, no better than no change), and oxynitrides, the interface's own dipole and the other properties are unchecked.", "properties": {"barrier for holes": {"bar": "missed, with an error in a change of 0.63 eV, where 0.5 was allowed and predicting no change gives 1.03", "least_change_taken_as_resolved": "0.65 eV"}}, "failed": {"barrier for electrons": "an error in a change of 1.63 eV, against a bar of 0.50 and 1.60 for predicting no change"}}, "known_limit": "Against 12 measured cases on GaN and SiC, ten of this method's conduction edges were within about 0.8 eV, as often high as low. MgO's was about 3 eV too low, and that of an oxide of Al and Ti 1.5 eV too high. So a change in the barrier for electrons between insulators was no better than predicting none. Where our DFT code holds a lanthanide's 4f shell in the core, it uses pslibrary's PAW files with an added f projector. That projector was set by agreement with VASP, so a repeat in VASP isn't wholly independent.", "caveats": ["The learned potential treated Pr as La. DFT has Pr with its 4f shell in the core, so the edges leave out any 4f levels.", "By our own rule, a cell is partly crystallised if its cations' strongest Bragg peak is over half a perfect crystal's. Glassy ones have 0.15 to 0.4 of it, and some lie between.", "The hybrid's gaps of these glasses can miss those of real films by about 2 eV either way. Silica's is 9.9 eV against a measured 8.9 (Afanas'ev and Stesmans, 2000), and MgO's barriers on GaN are 2.3 eV for holes and 0.1 for electrons, against a measured 1.2 and 2.8 (Supardan and colleagues, 2019)."], "quench_ps": 13.8, "partly_crystallised": false, "density_g_cm3": 3.982, "optical_permittivity_zz": 2.873, "gap_ev": {"r2scan": 4.563, "hse06": 5.565, "dielectric_dependent_pbe0": 7.214, "dielectric_dependent_pbe0_with_vibrations": 6.837}, "cations": {"Pr": {"anions_around": 6.688, "median_bond_angstrom": 2.467}, "Si": {"anions_around": 4.0, "median_bond_angstrom": 1.632}}, "largest_force_left_ev_angstrom": 0.056, "structure_from_learned_potential": {"lattice_angstrom": [[11.951, 0.0, 0.0], [0.0, 11.951, 0.0], [0.0, 0.0, 11.951]], "sites_fractional": [["Pr", 0.9182, 0.8424, 0.5678], ["O", 0.2844, 0.0503, 0.7024], ["Si", 0.7641, 0.8925, 0.8388], ["O", 0.4934, 0.8956, 0.3667], ["Si", 0.6371, 0.7589, 0.658], ["Pr", 0.3351, 0.8321, 0.583], ["Pr", 0.2291, 0.5851, 0.1133], ["O", 0.9097, 0.2121, 0.894], ["O", 0.0154, 0.8355, 0.0383], ["O", 0.2135, 0.7598, 0.0176], ["O", 0.8328, 0.2239, 0.6573], ["Si", 0.6474, 0.1174, 0.9281], ["Si", 0.6982, 0.2284, 0.6963], ["O", 0.0569, 0.5352, 0.3423], ["O", 0.8457, 0.5595, 0.9455], ["O", 0.2703, 0.159, 0.5033], ["O", 0.4266, 0.4187, 0.5499], ["Si", 0.7799, 0.4966, 0.0529], ["O", 0.2004, 0.1026, 0.2759], ["Pr", 0.4962, 0.433, 0.2182], ["O", 0.1618, 0.6302, 0.7357], ["O", 0.1529, 0.7105, 0.4384], ["Pr", 0.3839, 0.0668, 0.3412], ["Si", 0.5455, 0.6388, 0.0323], ["O", 0.2932, 0.4668, 0.2444], ["O", 0.9885, 0.3987, 0.9798], ["O", 0.4263, 0.0256, 0.5467], ["O", 0.9647, 0.696, 0.6914], ["O", 0.4391, 0.5966, 0.1099], ["O", 0.772, 0.3687, 0.9971], ["Si", 0.8729, 0.9511, 0.292], ["Si", 0.1307, 0.5763, 0.4453], ["O", 0.6348, 0.1424, 0.6142], ["O", 0.3348, 0.0061, 0.9091], ["O", 0.5125, 0.116, 0.95], ["Si", 0.0429, 0.5867, 0.6889], ["Pr", 0.0809, 0.7847, 0.8404], ["O", 0.852, 0.8743, 0.1796], ["Si", 0.1378, 0.8311, 0.1013], ["O", 0.6307, 0.6244, 0.6657], ["O", 0.0953, 0.1339, 0.0841], ["O", 0.3113, 0.7211, 0.2752], ["Si", 0.2534, 0.9709, 0.8088], ["Pr", 0.9569, 0.3832, 0.2929], ["O", 0.2352, 0.3059, 0.122], ["O", 0.7229, 0.8077, 0.5622], ["Pr", 0.3351, 0.574, 0.8077], ["Si", 0.9766, 0.518, 0.9142], ["Si", 0.2053, 0.0816, 0.1452], ["Si", 0.3838, 0.5426, 0.4979], ["O", 0.5612, 0.131, 0.3704], ["Pr", 0.0951, 0.0444, 0.4611], ["O", 0.6744, 0.2113, 0.8295], ["O", 0.2646, 0.4016, 0.6954], ["Si", 0.2582, 0.3351, 0.2571], ["Si", 0.8916, 0.8919, 0.0531], ["Pr", 0.7024, 0.1645, 0.2396], ["O", 0.9101, 0.2421, 0.1149], ["Si", 0.3494, 0.1189, 0.6061], ["O", 0.6896, 0.0013, 0.8685], ["O", 0.1244, 0.9808, 0.847], ["O", 0.6609, 0.3546, 0.6617], ["O", 0.6873, 0.7982, 0.7815], ["O", 0.3365, 0.1012, 0.1023], ["O", 0.2724, 0.8405, 0.7718], ["O", 0.0665, 0.6061, 0.9556], ["O", 0.6441, 0.3394, 0.292], ["O", 0.0883, 0.9177, 0.5998], ["O", 0.4644, 0.427, 0.7691], ["O", 0.8139, 0.841, 0.9573], ["O", 0.2815, 0.4565, 0.9641], ["O", 0.7521, 0.9851, 0.3376], ["O", 0.4482, 0.3429, 0.0625], ["O", 0.0596, 0.538, 0.5607], ["Si", 0.8915, 0.3015, 0.9873], ["O", 0.1914, 0.9494, 0.1225], ["O", 0.9609, 0.8998, 0.3775], ["Si", 0.8679, 0.1985, 0.5228], ["Si", 0.2065, 0.7835, 0.3317], ["O", 0.7012, 0.1369, 0.0481], ["O", 0.9135, 0.0244, 0.0295], ["O", 0.0867, 0.1767, 0.6325], ["O", 0.5144, 0.6232, 0.901], ["O", 0.1167, 0.7756, 0.225], ["O", 0.3185, 0.2302, 0.929], ["O", 0.8438, 0.4908, 0.1693], ["O", 0.964, 0.2841, 0.4731], ["O", 0.8735, 0.9207, 0.7623], ["O", 0.6496, 0.5404, 0.0514], ["O", 0.4674, 0.5685, 0.3955], ["Pr", 0.9817, 0.0961, 0.7595], ["Si", 0.3916, 0.3645, 0.6746], ["O", 0.9865, 0.4962, 0.7767], ["O", 0.3723, 0.2783, 0.3058], ["O", 0.9321, 0.0724, 0.2412], ["O", 0.1423, 0.3199, 0.3269], ["Pr", 0.5868, 0.2959, 0.4731], ["O", 0.769, 0.2219, 0.4342], ["Pr", 0.6212, 0.9777, 0.4987], ["Pr", 0.646, 0.4987, 0.7981], ["Si", 0.3808, 0.1159, 0.971], ["Pr", 0.1477, 0.323, 0.5465], ["O", 0.9049, 0.0678, 0.5323], ["O", 0.3716, 0.6345, 0.5964], ["O", 0.5221, 0.8261, 0.629], ["O", 0.5839, 0.75, 0.095], ["Pr", 0.5043, 0.738, 0.2749], ["O", 0.4125, 0.2304, 0.6557], ["O", 0.2506, 0.5132, 0.4625], ["Si", 0.3226, 0.3373, 0.0166], ["Si", 0.9658, 0.1156, 0.1146], ["O", 0.2388, 0.8992, 0.3929]]}, "structure_after_r2scan": {"lattice_angstrom": [[12.267, 0.089, 0.254], [0.089, 12.321, 0.238], [0.254, 0.238, 11.27]], "sites_fractional": [["Pr", 0.9036, 0.8383, 0.5816], ["O", 0.2701, 0.0928, 0.7179], ["Si", 0.7471, 0.8919, 0.8437], ["O", 0.4773, 0.8811, 0.3862], ["Si", 0.6448, 0.7468, 0.6655], ["Pr", 0.364, 0.8239, 0.5643], ["Pr", 0.229, 0.5954, 0.1185], ["O", 0.9322, 0.2351, 0.886], ["O", 0.0168, 0.8398, 0.026], ["O", 0.2153, 0.7713, 0.0057], ["O", 0.8349, 0.2094, 0.6563], ["Si", 0.6371, 0.0943, 0.9402], ["Si", 0.7037, 0.2096, 0.6978], ["O", 0.0735, 0.5389, 0.332], ["O", 0.857, 0.5694, 0.9654], ["O", 0.2709, 0.1621, 0.4971], ["O", 0.434, 0.4184, 0.5285], ["Si", 0.775, 0.4966, 0.0562], ["O", 0.1911, 0.0943, 0.2877], ["Pr", 0.4878, 0.4253, 0.2067], ["O", 0.1736, 0.6384, 0.7377], ["O", 0.1472, 0.7068, 0.4462], ["Pr", 0.3814, 0.0735, 0.338], ["Si", 0.5437, 0.6339, 0.0179], ["O", 0.2942, 0.4565, 0.2345], ["O", 0.9863, 0.4059, 0.0144], ["O", 0.4173, 0.0241, 0.558], ["O", 0.9786, 0.6969, 0.6942], ["O", 0.4383, 0.5993, 0.1057], ["O", 0.7788, 0.3781, 0.9842], ["Si", 0.8788, 0.9557, 0.3056], ["Si", 0.1372, 0.5754, 0.4446], ["O", 0.6428, 0.1289, 0.6136], ["O", 0.3444, 0.0099, 0.9066], ["O", 0.5082, 0.1208, 0.9666], ["Si", 0.0577, 0.5912, 0.6996], ["Pr", 0.0987, 0.8039, 0.8181], ["O", 0.864, 0.8817, 0.1886], ["Si", 0.135, 0.8376, 0.092], ["O", 0.6483, 0.6161, 0.6694], ["O", 0.0915, 0.1439, 0.0874], ["O", 0.3047, 0.7236, 0.2752], ["Si", 0.2541, 0.9897, 0.8101], ["Pr", 0.9636, 0.3957, 0.2875], ["O", 0.2372, 0.2992, 0.1154], ["O", 0.721, 0.8031, 0.5568], ["Pr", 0.3414, 0.5648, 0.7965], ["Si", 0.9857, 0.527, 0.9448], ["Si", 0.1939, 0.0801, 0.149], ["Si", 0.3873, 0.5408, 0.4811], ["O", 0.5608, 0.1168, 0.3726], ["Pr", 0.0988, 0.0387, 0.4778], ["O", 0.6871, 0.1818, 0.8389], ["O", 0.2682, 0.3938, 0.6836], ["Si", 0.2584, 0.3302, 0.253], ["Si", 0.8986, 0.9005, 0.0512], ["Pr", 0.7128, 0.1612, 0.2461], ["O", 0.8974, 0.2371, 0.116], ["Si", 0.347, 0.1261, 0.6057], ["O", 0.6503, 0.9756, 0.8815], ["O", 0.1305, 0.9902, 0.8636], ["O", 0.6616, 0.333, 0.6669], ["O", 0.6979, 0.7843, 0.7904], ["O", 0.3251, 0.098, 0.1078], ["O", 0.2744, 0.8738, 0.7461], ["O", 0.0723, 0.6033, 0.9972], ["O", 0.623, 0.3221, 0.2794], ["O", 0.0516, 0.9258, 0.6493], ["O", 0.462, 0.4181, 0.7577], ["O", 0.8161, 0.855, 0.9608], ["O", 0.2738, 0.4576, 0.9558], ["O", 0.7586, 0.9847, 0.3576], ["O", 0.4455, 0.3526, 0.037], ["O", 0.0717, 0.5321, 0.5704], ["Si", 0.8974, 0.3118, 0.9872], ["O", 0.175, 0.9557, 0.118], ["O", 0.9653, 0.9009, 0.3928], ["Si", 0.8751, 0.216, 0.5118], ["Si", 0.2002, 0.7851, 0.3358], ["O", 0.6973, 0.1009, 0.0609], ["O", 0.9238, 0.0303, 0.018], ["O", 0.0755, 0.1711, 0.6268], ["O", 0.5105, 0.6138, 0.8835], ["O", 0.1158, 0.7799, 0.2251], ["O", 0.3227, 0.231, 0.919], ["O", 0.817, 0.4799, 0.1867], ["O", 0.9578, 0.3187, 0.4799], ["O", 0.8353, 0.9462, 0.7481], ["O", 0.6458, 0.5344, 0.0365], ["O", 0.4679, 0.5713, 0.3685], ["Pr", 0.9756, 0.0869, 0.7704], ["Si", 0.3928, 0.3605, 0.6605], ["O", 0.0076, 0.5059, 0.8016], ["O", 0.3696, 0.2703, 0.2987], ["O", 0.9299, 0.0708, 0.2426], ["O", 0.1453, 0.3184, 0.3321], ["Pr", 0.5865, 0.2797, 0.4751], ["O", 0.7761, 0.247, 0.4249], ["Pr", 0.6123, 0.9682, 0.5062], ["Pr", 0.6362, 0.4755, 0.7999], ["Si", 0.3782, 0.1183, 0.9704], ["Pr", 0.1426, 0.321, 0.547], ["O", 0.921, 0.0961, 0.4889], ["O", 0.3835, 0.6275, 0.5849], ["O", 0.5301, 0.8125, 0.6456], ["O", 0.5846, 0.7418, 0.0741], ["Pr", 0.4923, 0.7378, 0.2591], ["O", 0.4215, 0.2323, 0.6361], ["O", 0.2575, 0.5184, 0.455], ["Si", 0.3211, 0.3395, 0.0032], ["Si", 0.9641, 0.119, 0.1101], ["O", 0.2331, 0.8927, 0.4023]]}, "run_times": ["r²SCAN and HSE06 on the channel's crystal in our DFT code (4 atoms): 11 s on 16 vCPUs (Intel Xeon).", "melt, quench and vibrations of the glass with PET-MAD, 6 runs (112 atoms): 1,250 to 3,687 s each on 4 vCPUs (AMD EPYC, Intel Xeon).", "r²SCAN relaxation of the glass in our DFT code, 6 runs (112 atoms): 266 to 708 s each on 16 vCPUs (Intel Xeon).", "levels of the glass in our DFT code, once with HSE06 and twice with dielectric-dependent PBE0, 6 runs (112 atoms): 241 to 460 s each on 16 vCPUs (AMD EPYC, Intel Xeon).", "melt and quench of the insulator on the channel with PET-MAD, 10 runs (289 atoms): 926 to 1,959 s each on 16 vCPUs (AMD EPYC, Intel Xeon).", "r²SCAN relaxation of the stack in our DFT code, 10 runs (379 atoms): 460 to 1,160 s each on 16 vCPUs (AMD EPYC, Intel Xeon)."]}